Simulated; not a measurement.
{"fragment": "Al(acac)I", "formula": "AlC5H7O2I", "abbreviations": {"acac": "acetylacetonate, C5H7O2"}, "face": "η₂-CuAl(001)", "about": "Part of a network of reactions for the thermal atomic layer deposition of CuAl on itself. The slab was cut from the crystal at rev-vdW-DF2's lattice (a = 12.064, b = 4.085, c = 6.914 Å), and is 11.3 Å thick, with its lowest 70% of atoms held and Al and Cu outermost. That cell is monoclinic, with β = 124.9°. In rev-vdW-DF2 it had the lowest surface energy of 43 endings of 6 low-index faces that aren't polar, each in its smallest cell, at chemical potentials midway between those of the film's equilibria with its two neighbouring solids. In rev-vdW-DF2's tests of this slab with Cl, CO and an adatom, a finer k-mesh than the energies' moved an energy of adsorption by up to 0.02 eV (1.6%), a wider cell (where the site was the same) by 0.01 eV (1.1%), and more held layers by 0.05 eV (3.6%), where the percentages are of those energies' mean size. The film is taken to be this form of the crystal, though it may grow in another, or be amorphous.", "method": "Plane-wave PAW DFT. rev-vdW-DF2 made the structures and vibrations, from starts that learned potentials proposed, and r²SCAN+rVV10, optB88-vdW and RPBE are single points on those structures. optB88-vdW is close kin to rev-vdW-DF2, so their agreement shows little, and RPBE has no dispersion, so it binds large fragments too weakly. A star marks what is adsorbed. Each fragment is alone in its cell on a clean face, where a film that grows is crowded and rough. Energies are electronic, with no zero-point energy unless they say so. The slab is Al60Cu55, with its lowest 80 atoms held, in a cell of 1.23 nm² by 30 Å, with a dipole correction. Its k-mesh is 2×2 shifted for structures and 3×3 shifted for energies, which are extrapolated from a Gaussian smearing of 0.2 eV. Each energy had a search for lower electronic states. rev-vdW-DF2's also tested for a magnet, and the other methods have spin only where it found one. Free molecules and solids were relaxed in rev-vdW-DF2 too, in cells and meshes of their own, and each method has one cutoff for them and the slab. Atoms count as bonded within 1.22 times the sum of their covalent radii plus 0.1 Å, and hollows of different stacking aren't told apart. Wavenumbers are with the slab held still, so by the reduced mass the stretch of a bond to one of its atoms is too low, by up to about half where that atom is much the lighter.", "search": "The learned potential PET-MAD relaxed 112 starts, which were made by docking it at random sites. It then tried 96 changes to the lowest. Another learned potential relaxed 144 more starts. DFT relaxed 5 of the proposed structures.", "known_errors": ["Against 9 binding energies of H, O and small molecules on Ru, Rh and Ir, derived from measurements, the mean absolute error was 0.33 eV (29% of the mean size) in rev-vdW-DF2, 0.49 (43%) in r²SCAN+rVV10, 0.33 (29%) in optB88-vdW and 0.29 (25%) in RPBE. In rev-vdW-DF2, all of them were too strong. RPBE's error is mostly that of NH₃ and two alkanes, which it binds too weakly or not at all. In rev-vdW-DF2, 7 differences between them of over 0.2 eV (0.61 on average) were 25% off, and 100% had the right sign. So rev-vdW-DF2 missed our pass mark (0.2 eV and 25%, with differences under 50% off and 85% right in sign). Trends between faces are barely tested. No measured case had a halogen, a precursor or a large ligand, or was on Mo or a compound.", "In all 26 whole reactions that were checked against tabulated enthalpies (of metal halides, carbonyls and RuO₄), all four methods put the way from the gaseous precursor to the film too far uphill, by a mean 1.6 to 1.9 eV a molecule (47% to 57% of the mean size). Their spread doesn't show this error, and how it's shared among the steps is unknown.", "A random 75 early fragments were searched again, about three times as hard and from another seed. In rev-vdW-DF2 that found a state over 0.1 eV lower (3% of a mean formation energy) in 6 of them, by at most 0.8 eV. The larger ones among them had had about 50 to 65 starts on PET-MAD, where later ones have 112."], "first_starts_that_became_something_else_on_PET-MAD": {"Al(acac)* + I*": 8, "Al(cyclo[C(CH3)(O)C(CH3)(O)CH])I*": 2}, "formation_energy_eV": {"reaction": "Al(solid) + 5 CH4(g) + 2 H2O(g) + HI(g) → Al(acac)I* + 9 H2(g)", "rev-vdW-DF2": 0.31, "r²SCAN+rVV10": 0.73, "optB88-vdW": -0.24, "RPBE": 2.88, "range": "3.12 eV, 300% of their mean size (0.97 eV without RPBE)", "signs": "differ"}, "in_rev-vdW-DF2": {"bonded": "Al to 2 Al and 1 Cu; O to 1 Al (×2); C to 1 Al", "bonds_to_the_slab_Å": {"Al1–Cu(s)": [2.36], "Al1–Al(s)": [2.83, 2.87], "O7–Al(s)": [1.88], "C10–Al(s)": [2.11], "O15–Al(s)": [1.92]}, "own_bonds_Å": {"C2–C6": 1.49, "Al1–O7": 1.86, "C6–O7": 1.41, "C6–C8": 1.34, "C8–C10": 1.49, "C10–C11": 1.52, "Al1–O15": 1.84, "C10–O15": 1.5, "Al1–I16": 2.52}, "bader_charge_e": -1.14, "bader_charges_e": {"Al1": 2.14, "C2": 0.04, "C6": 0.39, "O7": -1.47, "C8": -0.05, "C10": -0.14, "C11": 0.03, "O15": -1.42, "I16": -0.74}, "work_function_eV": {"clean": 4.09, "with_it": 4.32}, "d_band_centre_of_the_bonded_atoms_when_clean_eV": -3.45, "largest_move_of_a_slab_atom_Å": 0.47, "poses_and_their_eV_above_it_on_the_structures_mesh": [["Al to 2 Al and 1 Cu; O to 1 Al (×2); C to 1 Al", 0.0], ["Al to 2 Al and 1 Cu; O to 1 Al (×2); C to 1 Al", 0.08], ["Al to 1 Al and 1 Cu; O to 1 Al (×2); C to 1 Al", 0.11], ["Al to 2 Al and 1 Cu; C to 1 Al (×2); O to 1 Al; I to 1 Al", 0.21], ["Al to 3 Al and 2 Cu; O to 1 Al (×2); C to 1 Al and 1 Cu", 0.55]], "structure_Å": "Al1 0.00 0.00 2.08; C2 -1.42 3.43 3.49; H3 -2.15 3.86 2.78; H4 -1.99 2.77 4.17; H5 -0.98 4.25 4.08; C6 -0.37 2.67 2.77; O7 -0.88 1.64 1.96; C8 0.96 2.81 2.85; H9 1.33 3.61 3.50; C10 2.01 2.09 2.07; C11 3.35 2.15 2.80; H12 4.13 1.64 2.22; H13 3.27 1.65 3.78; H14 3.67 3.19 2.95; O15 1.72 0.63 1.87; I16 -0.46 -1.09 4.30; Cu(s) -0.37 -0.72 -0.13; Al(s) -1.36 1.60 0.14; Al(s) 2.13 -0.29 0.24; Al(s) 1.98 3.08 0.21"}, "run_times": ["a search for a fragment's poses with the learned potential PET-MAD (131 atoms): 1,384 s on 16 vCPUs (AMD EPYC).", "relaxations with a learned potential, and not DFT (131 atoms): 24 s on one shared H100.", "rev-vdW-DF2 relaxation of a slab, 6 runs (115 to 131 atoms): 109 to 669 s each on 16 vCPUs (AMD EPYC, Intel Xeon).", "rev-vdW-DF2 single point on a slab, with a search for lower electronic states, 3 runs (115 to 131 atoms): 36 to 521 s each on 16 vCPUs (AMD EPYC).", "r²SCAN+rVV10 single point on a slab, with a search for lower electronic states, 2 runs (115 to 131 atoms): 228 to 370 s each on 16 vCPUs (AMD EPYC, Intel Xeon).", "optB88-vdW single point on a slab, with a search for lower electronic states, 2 runs (115 to 131 atoms): 135 to 256 s each on 16 vCPUs (Intel Xeon).", "RPBE single point on a slab, with a search for lower electronic states, 2 runs (115 to 131 atoms): 85 to 137 s each on 16 vCPUs (AMD EPYC, Intel Xeon).", "rev-vdW-DF2 force constants of an adsorbate by finite differences in the DFT code, 3 runs (131 atoms): 681 to 822 s each on 16 vCPUs (AMD EPYC)."]}